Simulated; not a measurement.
{"formula": "In2AsP", "space_group": "P-4m2", "property": "point defect", "of": {"defect": "interstitial H"}, "method": {"name": "DD-RSH-CAM supercell at one k-point, with the atoms held where r²SCAN+rVV10 left them after a search in PBEsol, and corrected for its size", "program": "VASP 6.6.1, with our DFT code for the band gap and the permittivities, and pydefect 0.10.1 for the correction", "known_error": "Hydrogen's levels were 0.13 eV from measured ones on average in eight semiconductors."}, "notes": ["Charges from +1 to −1 were calculated, in a supercell of 48 atoms whose images lie 11.2 Å apart. There, at one mean-value k-point, away from Γ, VASP relaxed twelve defect structures with PBEsol, and then, with r²SCAN+rVV10, the best at each charge that the defect held. A relaxation stops, often at its first step in the second functional, once it is predicted to gain under 4 meV more in the first or 8 meV in the second, and that gain is counted. One that runs out of steps may have up to 50 meV left. The size correction (after Kumagai and Oba) uses a static permittivity of 13.9 to 14.0 by axis.", "Only its likeliest places were calculated, so a lower one may have been missed. Only the nearest neighbours are listed, so longer bonds may be left out.", "A shallow level's depth isn't the hybrid's own, since the model takes its mass and permittivity from the study in r²SCAN."], "caution": "Some of these results are doubtful; see the notes after them.", "structure": {"cell": {"a": 4.231, "c": 5.98}, "sites": [["In", "2g", 0, 0.5, 0.2578], ["As", "1a", 0, 0, 0], ["P", "1c", 0.5, 0.5, 0.5]], "relaxed_in": "r²SCAN+rVV10", "starting_structure": "a calculated one from the Materials Project"}, "values": {"host_band_gap_eV": 0.93, "stable_charges": [1, 0], "transition_levels": [{"charges": "+1/0", "above_valence_band_eV": 0.93, "below_conduction_band_eV": 0.0, "kind": "shallow donor"}]}, "ground_state": {"method": "r²SCAN+rVV10", "program": "our DFT code", "energy_above_hull_meV_per_atom": 5, "magnetic_order": "none"}, "notes_on_the_results": {"notes": ["VASP then ran DD-RSH-CAM on three of the defect's structures and on the perfect cell, with the atoms held. Those are the states that were stable in r²SCAN or might become so, and the hybrid hasn't tested any other charge. The valence-band top is the perfect cell's highest level, moved by r²SCAN's step from its k-point to the true top, and the gap of 0.9 eV is DD-RSH-CAM's by our DFT code. DD-RSH-CAM's share of exact exchange falls from 100% at short range to 9% at long range, which is the inverse of the crystal's electronic permittivity, and is half way between at 0.4 Å.", "As the Fermi level rises through the gap, the defect's charge goes from +1 to 0. (+1/0) is shallow: no deeper state of its electron was found, and a hydrogen-like model with a calculated band mass of 0.069 free-electron masses binds it by under 0.01 eV. No negative state was found to be stable in the gap (though the crossing (+1/−1) lies only 0.24 eV inside the conduction band).", "Counting from the valence-band top, the study from r²SCAN+rVV10's energies, in HSE06's gap of 0.9 eV, has (+1/0) shallow, under 0.01 eV from the conduction-band bottom by a hydrogen-like model.", "At a charge of +1, it has 1 P at 1.40 Å.", "Another form of this crystal is 3 meV per atom lower, so this one may be unstable to a distortion that this supercell can't hold.", "The remaining notes are on the crystal's structure and ground state.", "At its size, the gap in r²SCAN+rVV10 is typically 20 to 40% too narrow, by our tests, and can be under half the real one."]}, "run_times": {"this_property": ["Our DFT code, r²SCAN DFPT permittivity and Born charges with their ground state (4 atoms, 392 k-points, further k-points of its own for the field's response): 71 s on 4 vCPUs (AMD EPYC).", "Our DFT code, RPA@r²SCAN dielectric matrix at one q-point with its ground state (4 atoms, 4 k-points, 961 empty bands, 150 eV screening cutoff): 8 s on 16 vCPUs (AMD EPYC).", "Our DFT code, DD-RSH-CAM single point (4 atoms, 245 k-points): 38 s on 16 vCPUs (AMD EPYC).", "Our DFT code, r²SCAN single point, 2 runs (4 atoms): 4 s (96 k-points) and 6 s (392 k-points) on 4 vCPUs (AMD EPYC).", "Our DFT code, r²SCAN single point with band energies, 3 runs (4 atoms): from 6 s (216 k-points, bands at 3 k-points) to 10 s (216 k-points, bands at 123 k-points) on 4 vCPUs (AMD EPYC), summing to 22 s.", "Our DFT code, HSE06 single point (4 atoms, 245 k-points): 21 s on 16 vCPUs (AMD EPYC).", "Our DFT code, r²SCAN DFPT Γ-point phonons, permittivity and Born charges with their ground state (4 atoms, 392 k-points, further k-points of its own for the field's response): 32 s on 16 vCPUs (AMD EPYC).", "pydefect, finite-size charge corrections, 15 runs: 2 to 3 s each on 4 vCPUs (AMD EPYC), summing to 31 s.", "Its runs, timed or not, include those on the perfect crystal, and the semilocal search for the defect's structures."]}}